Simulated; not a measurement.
{"formula": "BaCa2Pd2", "space_group": "C2/m", "property": "Bader charges", "method": {"name": "r²SCAN, with Bader's analysis of the density", "program": "our DFT code", "known_error": "In our tests on over 100 crystals, our DFT code's and VASP's mean charges of an element differed by 0.01 e in the median, and by about 0.3 e at most, in perchlorates, where our DFT code's match a calculation with all the electrons."}, "notes": ["A Bader charge is not an oxidation state: in a salt it's usually smaller, and in an alloy it also counts how the atoms share the space.", "Our own script averages the atoms' charges, and gives any maximum of the density on a bond between two like atoms of a non-metal or metalloid to those atoms.", "Electrons between the atoms, as in an electride, count as an atom's unless the density has a maximum there."], "values": {"mean_charges_e": {"Ba": 1.1, "Ca": 1.02, "Pd": -1.57}, "mean_basin_volumes_Å3": {"Ba": 33.2, "Ca": 23.3, "Pd": 37.6}}, "structure": {"cell": {"a": 12.08, "b": 4.519, "c": 5.867, "beta": 104.57}, "sites": [["Ba", "2a", 0, 0, 0], ["Ca", "4i", 0.3351, 0, 0.3913], ["Pd", "4i", 0.2818, 0, 0.8745]], "relaxed_in": "r²SCAN", "starting_structure": "a calculated one from the Alexandria database"}, "ground_state": {"method": "r²SCAN", "program": "our DFT code", "energy_above_hull_meV_per_atom": 77, "magnetic_order": "none"}, "run_times": {"this_property": ["Our DFT code, r²SCAN single point with Bader charges (5 atoms, 675 k-points): 34 s on 4 vCPUs (Intel Xeon)."]}}